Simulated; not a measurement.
{"formula": "Ca2RhIr2", "space_group": "Immm", "property": "electric field gradients and quadrupole couplings", "method": {"name": "r²SCAN", "program": "dft", "known_error": "These runs use the DFT code's usual PAW data, as the ground state did."}, "notes": ["The gradients are for atoms at rest. Vzz is the tensor's principal value of largest size. A coupling is the size of eQVzz/h, for the isotope's tabulated quadrupole moment Q (Stone, IAEA, INDC(NDS)-0833, 2021).", "Spin–orbit coupling is left out, which can move the gradients at and beside Ir. In our tests it moved some heavy elements' by next to nothing, and Bi's in Bi₂Se₃ by over half.", "The gradients are those of the magnetic state, whose order, uneven filling of the orbitals or slight distortion can give a site a gradient or an asymmetry that the structure's symmetry forbids. Where it makes a site's atoms differ, the largest is given. An NQR line leaves out the hyperfine field of that order, which would split it.", "The remaining notes are on the crystal's structure and ground state.", "The magnetic orders were compared without spin–orbit coupling, which is strong on Rh, and can change which is lowest.", "r²SCAN can give a metal moments that are too large, or that the real one lacks, and can choose the wrong order."], "caution": "Some of these results are doubtful; see the notes after them.", "values": {"sites": {"Ca": {"Vzz_1e21_V_per_m2": -2.88, "asymmetry": 0.16, "isotope": "43Ca", "quadrupole_coupling_size_MHz": 2.84, "highest_NQR_line_MHz": 0.607}, "Rh": {"Vzz_1e21_V_per_m2": 5.54, "asymmetry": 0.13}, "Ir": {"Vzz_1e21_V_per_m2": -17.6, "asymmetry": 0.15, "Vzz_axis": "along a", "isotope": "191Ir", "quadrupole_coupling_size_MHz": 348, "highest_NQR_line_MHz": 175}}}, "structure": {"cell": {"a": 4.613, "b": 4.925, "c": 9.056}, "sites": [["Ca", "4i", 0, 0, 0.3067], ["Rh", "2b", 0, 0.5, 0.5], ["Ir", "4g", 0, 0.2551, 0]], "relaxed_in": "r²SCAN", "starting_structure": "a calculated one from the Alexandria database"}, "ground_state": {"method": "r²SCAN", "program": "dft", "energy_above_hull_meV_per_atom": 45, "magnetic_order": "antiferromagnetic", "kind_of_order_is_decided_in_this_method": false}, "notes_on_the_results": {"notes": ["By Löwdin's projections in the DFT code, Ir's d orbitals hold 8.01 electrons, and dxy + dx²−y² − (dxz + dyz)/2 − dz² is −0.12, with z along the axis of Vzz. These counts move charge from anions to cations, so they compare only between sites with like neighbours, and to about 0.03 electron. A positive imbalance makes Vzz more positive, but uneven p orbitals, which aren't counted, often outweigh it.", "The gradient at Ir is less sure than the known error says.", "At Ca and Rh, a coarser mesh of k-points may change the gradient by up to a quarter, or by 0.04 × 10²¹ V/m² where it is small.", "The remaining notes are on the crystal's structure and ground state.", "The magnetic order is undecided, since the lowest states are too close to rank with confidence."]}, "run_times": {"this_property": ["r²SCAN single point with electric field gradients (10 atoms, 2,268 k-points, spin-polarised): 4.7 min on 16 vCPUs (Intel Xeon).", "r²SCAN single point with electric field gradients on a coarser k-mesh as a check (10 atoms, 980 k-points, spin-polarised): 2.7 min on 16 vCPUs (Intel Xeon).", "r²SCAN single point (10 atoms, 512 k-points, spin-polarised): 65 s on 16 vCPUs (Intel Xeon).", "Together these used 2.3 vCPU-hours."]}}